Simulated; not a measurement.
{"formula": "ZnIn2Te4", "space_group": "I-4", "property": "electric field gradients and quadrupole couplings", "method": {"name": "r²SCAN+rVV10", "program": "dft", "known_error": "In our tests on 74 crystals, 83 quadrupole couplings of various elements lay typically 10% from the measured ones, and within 25% four times in five, though small ones can be far off."}, "notes": ["The gradients are for atoms at rest. Vzz is the tensor's principal value of largest size. A coupling is the size of eQVzz/h, for the isotope's tabulated quadrupole moment Q (Stone, IAEA, INDC(NDS)-0833, 2021). A site's number counts its element's sites in the structure's order.", "Spin–orbit coupling is left out, which can move the gradients at and beside In and Te. In our tests it moved some heavy elements' by next to nothing, and Bi's in Bi₂Se₃ by over half.", "The remaining notes are on the crystal's structure and ground state.", "The gap in r²SCAN+rVV10 is typically 20 to 30% too narrow, by our tests.", "With spin–orbit coupling a gap in r²SCAN+rVV10 is usually too narrow, so it needn't be nearer the real one than the gap without."], "structure": {"cell": {"a": 6.155, "c": 12.347}, "sites": [["Zn", "2a", 0, 0, 0], ["In", "2b", 0, 0, 0.5], ["In", "2c", 0, 0.5, 0.25], ["Te", "8g", 0.2133, 0.2648, 0.8677]], "relaxed_in": "r²SCAN+rVV10", "starting_structure": "a calculated one from the Materials Project"}, "values": {"sites": {"Zn": {"Vzz_1e21_V_per_m2": -0.35, "asymmetry": 0.0, "isotope": "67Zn", "quadrupole_coupling_size_MHz": 1.03, "highest_NQR_line_MHz": 0.308}, "In1": {"Vzz_1e21_V_per_m2": 0.54, "asymmetry": 0.0, "Vzz_axis": "along c", "isotope": "115In", "quadrupole_coupling_size_MHz": 10.2, "highest_NQR_line_MHz": 1.69}, "In2": {"Vzz_1e21_V_per_m2": 1.01, "asymmetry": 0.0, "Vzz_axis": "along c", "isotope": "115In", "quadrupole_coupling_size_MHz": 18.8, "highest_NQR_line_MHz": 3.13}, "Te": {"Vzz_1e21_V_per_m2": -27.2, "asymmetry": 0.4}}}, "ground_state": {"method": "r²SCAN+rVV10", "program": "dft", "energy_above_hull_meV_per_atom": 0, "magnetic_order": "none"}, "notes_on_the_results": {"notes": ["By Löwdin's projections, In1's p orbital along the axis of Vzz holds 0.57 electrons, and the two across it 0.59 each on average; In2's p orbital along the axis of Vzz holds 0.59 electrons, and the two across it 0.58 each on average. These counts move charge from anions to cations, so they compare only between sites with like neighbours, and to about 0.03 electron. So small an imbalance says little about the gradient."]}, "run_times": {"this_property": ["r²SCAN+rVV10 single point with electric field gradients (7 atoms, 200 k-points): 16 s on 4 vCPUs (AMD EPYC).", "r²SCAN+rVV10 single point (7 atoms, 200 k-points): 45 s on 4 vCPUs (Intel Xeon).", "Together these used 4.1 vCPU-minutes."]}}